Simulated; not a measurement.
{"formula": "Mg3RhPd2", "space_group": "P4/mmm", "property": "surface energy and work function", "of": {"face": "(1 0 0)", "termination": "half a plane of Mg, with RhPd2 at 1.57 Å beneath it as cut"}, "method": {"name": "r²SCAN on a slab", "program": "dft", "known_error": "In our r²SCAN tests, work functions were 0.2 eV too low on average and up to 0.7 (37 faces of 16 crystals), and five elements' mean surface energies within 21% of measurement; compounds' are untested."}, "notes": ["The surface stress is rough: in our test on one face of a metal, it went from 0.8 to 1.9 N/m with the mesh and the thickness.", "The cut leaves half of one plane on each side, and a face that ends in a whole plane can have very different values.", "The cut breaks 27.4 Mg–Pd (2.72 to 2.75 Å), 13.7 Mg–Mg (3.15 to 3.17 Å), 13.7 Mg–Rh (2.67 Å) and 6.8 Pd–Pd (3.15 Å) bonds per nm², for the two new faces together.", "The slab is bare and stoichiometric. A learned potential (PET-OMat) chose its cut and starting positions, from which r²SCAN relaxed it. A reconstruction may have been missed, and no other thickness was tried."], "values": {"surface_energy_J_per_m2": 1.73, "work_function_eV": 3.41, "tensile_surface_stress_averaged_over_directions_N_per_m": 1.2, "outer_atoms_move_out_from_slab_middle_A": {"Mg": -0.12}}, "structure": {"cell": {"a": 3.145, "c": 9.285}, "sites": [["Mg", "1a", 0, 0, 0], ["Mg", "2g", 0, 0, 0.3412], ["Rh", "1d", 0.5, 0.5, 0.5], ["Pd", "2h", 0.5, 0.5, 0.1678]], "relaxed_in": "r²SCAN", "starting_structure": "a calculated one from the Alexandria database", "slab": {"atoms": 60, "thickness_A": 15.7, "surface_cell": {"a": 3.15, "b": 18.57, "gamma": 90.0}}}, "ground_state": {"method": "r²SCAN", "program": "dft", "energy_above_hull_meV_per_atom": 9, "magnetic_order": "none"}, "notes_on_the_results": {"notes": ["Another cut of this face gives 1.76 J/m², as the mean of its two sides.", "The remaining notes are on the crystal's structure and ground state.", "The crystal lies 9 meV per atom above another structure of this formula, one built by analogy with a form of Mg₃RhCd₂, in space group Cmmm."]}, "run_times": {"this_property": ["The learned potential PET-OMat, first guess at the structure, which DFT may not use (6 atoms): 11 s on 4 vCPUs (AMD EPYC).", "The learned potential PET-OMat, screening and relaxations of candidate slabs, 3 runs (at most 112 atoms): from 28 s (1 face) to 3.3 min (14 faces) on 16 vCPUs (AMD EPYC), summing to 4.9 min.", "r²SCAN relaxation in a fixed cell, 4 runs (cell with vacuum): from 11 s (12 atoms, 144 k-points, 5 steps) to 75 s (60 atoms, 24 k-points, 4 steps) on 16 vCPUs, summing to 2.5 min.", "r²SCAN single point, 4 runs: from 23 s (12 atoms, 1,134 k-points) to 3.0 min (60 atoms, 54 k-points, cell with vacuum) on 16 vCPUs (Intel Xeon), summing to 6.0 min.", "r²SCAN single point, 4 runs: from 28 s (6 atoms, 2,268 k-points) to 97 s (6 atoms, 2,340 k-points) on 4 vCPUs (Intel Xeon), summing to 4.4 min.", "Together these used 3.9 vCPU-hours.", "These runs were for 4 cuts of its faces together."]}}